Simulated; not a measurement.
{"formula": "Ba4Si3Br2", "space_group": "P2_1/c", "property": "effective masses", "method": {"name": "r²SCAN+rVV10 without spin–orbit coupling or phonons, as the bare bands' conductivity masses, averaged over each edge's carriers at 300 K", "program": "The DFT code and BoltzTraP2 26.3.1", "known_error": "In our tests against HSE06 with spin–orbit coupling, r²SCAN's mean masses were 8% off for the electrons of 12 semiconductors and 13% off for the holes of nine, which were mostly too light."}, "notes": ["A carrier's mass is the harmonic mean over directions.", "The distance to the next band is the least at one k-point, among the states within 0.1 eV of the edge.", "Coordinates of k are in the reciprocal axes of the conventional cell."], "caution": "The crystal's structure or ground state is in some doubt; see the notes after the results.", "structure": {"cell": {"a": 15.03, "b": 8.83, "c": 8.817, "beta": 101.93}, "sites": [["Ba", "4e", 0.044, 0.2114, 0.0215], ["Ba", "4e", 0.1478, 0.558, 0.8734], ["Ba", "4e", 0.332, 0.6634, 0.2654], ["Ba", "4e", 0.3504, 0.1768, 0.1195], ["Si", "4e", 0.0884, 0.5631, 0.2409], ["Si", "4e", 0.1868, 0.5678, 0.4933], ["Si", "4e", 0.1999, 0.1321, 0.8042], ["Br", "4e", 0.3676, 0.9939, 0.4488], ["Br", "4e", 0.4925, 0.6394, 0.6335]], "relaxed_in": "r²SCAN+rVV10", "starting_structure": "a measured one from the Crystallography Open Database"}, "values": {"electron_mass_mₑ": 2.6, "electron_masses_by_direction_mₑ": {"along c": 0.98, "along b": 10, "normal to the bc plane": 25}, "electron_density_of_states_mass_mₑ": 6.6, "effective_density_of_conduction_states_at_300_K_per_cm3": 4.3e+20, "conduction_bottom_at": "near k = (0.17, 0.33, 0.42)", "distance_to_the_next_conduction_band_eV": 0.0, "hole_mass_mₑ": 1.3, "hole_masses_by_direction_mₑ": {"at 3° from c": 0.71, "at 3° from the normal to the bc plane": 1.9, "along b": 3.2}, "hole_density_of_states_mass_mₑ": 2.4, "effective_density_of_valence_states_at_300_K_per_cm3": 9.3e+19, "valence_top_at": "near k = (0.56, 0, −0.33)", "distance_to_the_next_valence_band_eV": 0.0}, "ground_state": {"method": "r²SCAN+rVV10", "program": "dft", "energy_above_hull_meV_per_atom": 0, "magnetic_order": "none"}, "notes_on_the_results": {"notes": ["The remaining notes are on the crystal's structure and ground state.", "In r²SCAN+rVV10, a gap as narrow as this crystal's is often half the real one, or less."]}, "run_times": {"this_property": ["r²SCAN+rVV10 single point with band energies, 7 runs (36 atoms, 24 k-points): from 13 s (bands at 1 k-point) to 2.1 min (bands at 320 k-points) on 16 vCPUs (AMD EPYC), summing to 8.8 min.", "BoltzTraP2, band interpolation and Boltzmann transport (36 atoms, 12 bands, 571 irreducible k-points): 11 s on 4 vCPUs (AMD EPYC).", "Together these used 2.4 vCPU-hours."]}}